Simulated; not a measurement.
{"formula": "La2MnNi3P4", "space_group": "P-4m2", "property": "magnetic ground state among collinear orders", "method": {"name": "r²SCAN", "program": "dft", "known_error": "On metals of V to Ni other than oxides and halides in our tests, it told rightly whether a magnet has a net moment or is an antiferromagnet in 82 of 96, made strong magnets' net moments 14% too large on average, and gave moments to 13 of 22 that have no magnetic order. Its competing phases and elements may have used any of our builds. Put on one zero, their energies agreed within 0.13 meV per atom in nine of ten, but about one magnetic run in fifty ended in another state."}, "notes": ["The moments are spins alone, and a site's is that within a sphere whose radius is about 0.4 of its atom's shortest bond.", "Plain r²SCAN's moments in the antiferromagnetic metals that we tested were about right where the measured ones are large, but 1 to 2 μB too high where those are about 2 μB or less. Plain r²SCAN also gives moments, small or large, to many metals that have no magnetic order."], "caution": "Some of these results are doubtful; see the notes after them.", "structure": {"cell": {"a": 4.119, "c": 9.434}, "sites": [["La", "2g", 0, 0.5, 0.26], ["Mn", "1a", 0, 0, 0], ["Ni", "1b", 0.5, 0.5, 0], ["Ni", "2g", 0, 0.5, 0.6042], ["P", "1c", 0.5, 0.5, 0.5], ["P", "1d", 0, 0, 0.5], ["P", "2g", 0, 0.5, 0.864]], "relaxed_in": "r²SCAN", "starting_structure": "a calculated one from the Alexandria database"}, "values": {"magnetic_order": "antiferromagnetic", "kind_of_order_is_decided_in_this_method": true, "net_moment_μB_per_formula_unit": 0.0, "site_moments_μB": {"Mn": [3.48, -3.48]}, "list_of_orders": [{"order": "the ground state's order (spins opposed in all of the Mn–Mn pairs at 4.13 Å and all at 9.42 Å)", "energy_meV_per_magnetic_atom": -64}, {"order": "spins opposed in all of the Mn–Mn pairs at 4.13 Å and none at 9.42 Å", "energy_meV_per_magnetic_atom": -53}, {"order": "spins opposed in half of the Mn–Mn pairs at 4.13 Å and all at 9.42 Å", "energy_meV_per_magnetic_atom": -16.9}, {"order": "spins opposed in half of the Mn–Mn pairs at 4.13 Å and none at 9.42 Å", "energy_meV_per_magnetic_atom": -7.9}, {"order": "parallel spins", "energy_meV_per_magnetic_atom": 0}]}, "ground_state": {"method": "r²SCAN", "program": "dft", "energy_above_hull_meV_per_atom": 38}, "notes_on_the_results": {"notes": ["By their coarse meshes of k-points, the list's energies can be several meV off.", "Spins are opposed in all of the Mn–Mn pairs at 4.12 Å and in none at 5.82 Å. The spins form alternating (111) layers, 2.8 Å apart.", "This is the lowest state found from six collinear starts. The list's distances and energies, per Mn, are from rougher runs with fewer k-points, on the structure relaxed from parallel spins. With the two compared states relaxed and with the full k-points, this state lies 61 meV per Mn below parallel spins. The list leaves out further states, from +2.6 up."]}}